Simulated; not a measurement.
{"property": "hyperfine couplings of a paramagnetic defect, as ESR and ENDOR would see them", "host": "rock-salt MgO", "formula": "MgO", "defect": "Na on a site of Mg next to Na on a site of Mg", "symbol": "Na_Mg–Na_Mg", "charge": -1, "spin_S": "1/2", "method": "Every coupling is calculated by DFT, and not measured, in the plane-wave PAW program VASP 6.6.1 (a patched build), with the tensors as in Szász, Hornos, Marsman and Gali (Phys. Rev. B 88, 075202). Each is under its method's name: the screened hybrid HSE06; DD-PBE0, an unscreened hybrid with a share of 1/ε∞ = 0.333 of exact exchange (with ε∞ from r²SCAN in our DFT code); the meta-GGA r²SCAN; or the GGA PBEsol. With less exact exchange a trapped carrier tends to spread further. The cell has 160 sites, on r²SCAN's lattice from our DFT code, with the Γ point alone, a cutoff of 405 eV and the PAW files Mg_pv, Na_pv and O. The starting structure and the spin came from an earlier search over sites, shapes and spins, in r²SCAN and HSE06 in our DFT code. HSE06 relaxed it at that spin, aiming at forces under 0.05 eV/Å. Each method was then made self-consistent at that one structure and spin, from HSE06's orbitals. The contact term includes VASP's perturbative term for the core's polarisation at O, which VASP finds with a GGA's potential in every method. It leaves out the frozen core's polarisation at Mg and Na. The calculation is scalar-relativistic, with no spin–orbit coupling, and so has no g shift and no orbital term. It has no vibrations either. Nuclear spins, moments and abundances are from EasySpin's table, after Stone (IAEA INDC(NDS)-0658 and 0650).", "lab_check": "For nuclei other than transition-metal guests' own, the method passed its check against 73 measured couplings of 45 centres: HSE06's median error in a coupling's size was 7%, with 65 within 30%. DD-PBE0's was 7%, r²SCAN's 10% and PBEsol's 19%. HSE06's median error in 16 measured quadrupole couplings' sizes was 8%, and 58 of 71 centres had the point group of their source's model. Signs weren't checked, and many of the measured values were read from abstracts or from others' tables. Another 8 measured centres have no finished calculation.", "known_error": "In tests in HSE06 on a few centres, the largest coupling of the atom with the most spin changed by up to 7% in a cell twice as large (5 centres, in SiC, AlN, Si₃N₄ and HfO₂), by up to 3% with a higher cutoff and finer grids (9 centres), and by under 1% when relaxed further (10). In the first two of those tests, weaker couplings changed by up to 11% and 6%. All of those were at the Γ point. For five more centres in smaller cells of InGaZnO₄, In₂O₃ and ZnO, three of them at a mean-value point, the higher cutoff and finer grids changed none by over 4%. In narrower gaps the spin reaches further, and the errors are larger: for Se⁺ in Si, in PBEsol, 512 sites on a mesh changed the nearest Si's coupling by about 20%, and a weaker one by over a factor of two. Each PAW file was tested on a few small radicals or free ions, against all-electron X2C in PySCF in the same functional, with the coupling's operator by our own code. Each isotope below has VASP's error in a for the worst test with s-like spin, and for the worst with pure p or d spin, whose a comes from polarisation alone, where there was such a test. Those errors are percentages of the all-electron HSE06 value, and a positive one lies on the side away from zero. With p or d spin, much of r²SCAN's and PBEsol's difference from HSE06 in a is this error in the core's treatment, so b and the atoms' spins compare the functionals more fairly. The field gradients weren't tested in that way. Quadrupole couplings of B, Zn, Ga, Ge and In may be somewhat off. Searching 61 defects again, with three times the random moves, found a lower state at 7 of their 183 stable charges (4%).", "definitions": "Couplings are for H = S·A·I, with the state's whole spin S, and include the sign of the isotope's magnetic moment. The isotropic part a is the contact term. The axial part b is half of the dipolar principal value of largest size, so an axial tensor has a + 2b along its axis and a − b across it. At g = 2, 28.0 MHz splits a line by 1 mT. Vzz is the electric field gradient's principal value of largest size, and η is |Vxx − Vyy|/|Vzz|. In the methods other than HSE06, b and Vzz are from the principal values whose axes lie nearest to HSE06's. An atom's spin is the net spin, in electrons, of all the space that is nearer to it than to any other atom, so a vacancy's is shared among its neighbours. The parts by angular momentum are those within its PAW sphere, which misses much of a diffuse orbital and can take in some of a neighbour's. Places are in Å from the defect's middle. They and the axes are in the Cartesian frame of the primitive cell below. A small v is a vacancy.", "notes": ["DD-PBE0 gathers the spin more tightly, and has a force of 0.2 eV/Å at this structure. In a host that screens so weakly HSE06 can still spread a hole too far."], "structure_in_HSE06": {"in_words": "One Na lies on a 6-fold site of Mg, with 6 O at 2.21 to 2.30 Å. One Na lies on a 6-fold site of Mg, with 6 O at 2.21 to 2.30 Å. Those two atoms are 2.99 Å apart.", "atoms_as_element_x_y_z_spin": ["Na 1.06 1.06 0.00 0.00", "Na -1.06 -1.06 0.00 0.00", "O -1.02 -1.06 -2.21 0.01", "O 1.06 1.02 -2.21 0.01", "O -1.02 -1.06 2.21 0.01", "O 1.06 1.02 2.21 0.01", "O -1.15 1.15 0.00 0.03", "O -3.27 -1.07 0.00 0.00", "O 1.07 3.27 0.00 0.00", "O 3.28 1.05 0.00 0.00", "O -1.05 -3.28 0.00 0.00", "O 1.23 -1.23 0.00 0.68", "Mg -1.03 1.03 2.06 0.00", "Mg -3.13 -1.05 2.08 0.00", "Mg -1.03 1.03 -2.07 0.00", "Mg -3.13 -1.06 -2.08 0.00", "Mg 1.05 3.13 2.08 0.00", "Mg 1.05 3.13 -2.08 0.00"]}, "spin_on_all_atoms_by_element": {"HSE06": {"Mg": -0.02, "Na": 0.01, "O": 1.01}, "DD-PBE0": {"Mg": -0.02, "Na": 0.01, "O": 1.01}, "r²SCAN": {"Mg": -0.02, "Na": 0.0, "O": 1.02}, "PBEsol": {"Mg": -0.01, "Na": 0.0, "O": 1.01}}, "isotopes": {"²³Na": {"I": "3/2", "γ/2π_MHz/T": 11.269, "Q_barn": 0.104, "natural_abundance_percent": 100.0, "tests_on_radicals": {"with s-like spin": {"all_electron_a_in_HSE06_MHz": 877, "VASP's_error_percent": {"HSE06": -3, "r²SCAN": -13, "PBEsol": -3}}}}, "¹⁷O": {"I": "5/2", "γ/2π_MHz/T": -5.774, "Q_barn": -0.0256, "natural_abundance_percent": 0.038, "tests_on_radicals": {"with s-like spin": {"all_electron_a_in_HSE06_MHz": -275, "VASP's_error_percent": {"HSE06": 3, "r²SCAN": 15, "PBEsol": 6}}, "with pure p spin": {"all_electron_a_in_HSE06_MHz": -58.8, "VASP's_error_percent": {"HSE06": 5, "r²SCAN": 69, "PBEsol": 19}}, "VASP's_error_in_b_in_HSE06_percent": 2}}, "²⁵Mg": {"I": "5/2", "γ/2π_MHz/T": -2.608, "Q_barn": 0.199, "natural_abundance_percent": 10.0, "tests_on_radicals": {"with s-like spin": {"all_electron_a_in_HSE06_MHz": -177, "VASP's_error_percent": {"HSE06": 0, "r²SCAN": -6, "PBEsol": 0}}, "VASP's_error_in_b_in_HSE06_percent": 1}}}, "about_the_shells": "No symmetry was imposed on the runs. The approximate point group has those of the crystal's operations that keep the nearby atoms within 0.07 Å (0.2 Å in a flexible network, if its bonds match), and the main spins and their couplings within 15%, in HSE06 or on a mesh if one was run. Spins and tensors are averaged over it, since the supercell and its k-point often have less symmetry than the defect. Where they split like nuclei by more than that, the group found is too low. A shell is the nuclei of one element that lie about as far from the defect's middle and whose principal values match within about 5% of the largest, by symmetry or by chance. Its values are their mean, and its place, neighbours and axis are those of one of them. Only the defect's own atoms, those with the most spin and the most strongly coupled are given, and none that lies nearly as close to the defect's image in the next cell. The values are for one frozen structure, whose spin can be gathered on fewer atoms than ESR finds. A real centre that hops or tunnels between like distortions shows their average, and one on another of the host's sites may differ.", "approximate_point_group": "C2v", "shells": [{"nucleus": "²³Na", "count": 2, "role": "the defect's own", "place_Å": "1.06 1.06 0.00", "from_the_nearest_atom_with_the_most_spin_Å": 2.3, "neighbours": "6 O at 2.21 to 2.30 Å", "spin_on_each_atom": {"HSE06": 0.003, "DD-PBE0": 0.005, "r²SCAN": 0.002, "PBEsol": 0.002}, "spin_in_its_sphere_in_HSE06": {"s": -0.001, "p": 0.001}, "isotropic_a_MHz": {"HSE06": -8.32, "DD-PBE0": -6.27, "r²SCAN": -8.28, "PBEsol": -5.91}, "axial_b_MHz": {"HSE06": 2.9, "DD-PBE0": 3.28, "r²SCAN": 2.14, "PBEsol": 1.83}, "principal_values_in_HSE06_MHz": [-11.3, -11.2, -2.52], "axis_of_b_in_HSE06": "-0.11 0.99 0.00", "quadrupole_coupling_eQVzz/h_MHz": {"HSE06": 3.43, "DD-PBE0": 3.89, "r²SCAN": 2.3, "PBEsol": 1.73}, "η_in_HSE06": 0.02}, {"nucleus": "¹⁷O", "count": 1, "role": "the one with the most spin in HSE06", "place_Å": "1.23 -1.23 0.00", "neighbours": "4 Mg at 2.05 to 2.19 Å and 2 Na at 2.30 Å", "spin_on_each_atom": {"HSE06": 0.675, "DD-PBE0": 0.754, "r²SCAN": 0.486, "PBEsol": 0.38}, "spin_in_its_sphere_in_HSE06": {"s": 0.009, "p": 0.553}, "isotropic_a_MHz": {"HSE06": -34.3, "DD-PBE0": -39.8, "r²SCAN": -54.4, "PBEsol": -13.8}, "core's_part_of_a_in_HSE06_MHz": 86.7, "axial_b_MHz": {"HSE06": -103, "DD-PBE0": -114, "r²SCAN": -74.3, "PBEsol": -56.2}, "principal_values_in_HSE06_MHz": [-240, 68.8, 68.5], "axis_of_b_in_HSE06": "0.71 -0.71 0.00", "quadrupole_coupling_eQVzz/h_MHz": {"HSE06": -13.0, "DD-PBE0": -14.7, "r²SCAN": -8.83, "PBEsol": -6.36}, "η_in_HSE06": 0.09}, {"nucleus": "¹⁷O", "count": 1, "place_Å": "3.10 -3.10 0.00", "from_the_nearest_atom_with_the_most_spin_Å": 2.64, "neighbours": "6 Mg at 2.11 to 2.19 Å", "spin_on_each_atom": {"HSE06": 0.198, "DD-PBE0": 0.17, "r²SCAN": 0.176, "PBEsol": 0.155}, "spin_in_its_sphere_in_HSE06": {"s": 0.004, "p": 0.172}, "isotropic_a_MHz": {"HSE06": -22.5, "DD-PBE0": -25.4, "r²SCAN": -26.8, "PBEsol": -10.6}, "core's_part_of_a_in_HSE06_MHz": 27.7, "axial_b_MHz": {"HSE06": -32.6, "DD-PBE0": -28.7, "r²SCAN": -28.5, "PBEsol": -24.0}, "principal_values_in_HSE06_MHz": [-87.7, 10.2, 10.1], "axis_of_b_in_HSE06": "0.71 -0.71 0.00", "quadrupole_coupling_eQVzz/h_MHz": {"HSE06": -3.83, "DD-PBE0": -3.35, "r²SCAN": -3.1, "PBEsol": -2.5}, "η_in_HSE06": 0.14}, {"nucleus": "¹⁷O", "count": 1, "place_Å": "-1.15 1.15 0.00", "from_the_nearest_atom_with_the_most_spin_Å": 3.37, "neighbours": "4 Mg at 2.00 to 2.07 Å and 2 Na at 2.21 Å", "spin_on_each_atom": {"HSE06": 0.029, "DD-PBE0": 0.017, "r²SCAN": 0.065, "PBEsol": 0.07}, "spin_in_its_sphere_in_HSE06": {"s": 0.001, "p": 0.025}, "isotropic_a_MHz": {"HSE06": -2.27, "DD-PBE0": -1.95, "r²SCAN": -6.74, "PBEsol": -2.22}, "core's_part_of_a_in_HSE06_MHz": 4.0, "axial_b_MHz": {"HSE06": -4.87, "DD-PBE0": -3.15, "r²SCAN": -10.2, "PBEsol": -10.4}, "principal_values_in_HSE06_MHz": [-12.0, 2.64, 2.58], "axis_of_b_in_HSE06": "0.71 -0.71 0.00", "quadrupole_coupling_eQVzz/h_MHz": {"HSE06": -0.9, "DD-PBE0": -1.0, "r²SCAN": -0.57, "PBEsol": -0.52}, "η_in_HSE06": 0.73}, {"nucleus": "²⁵Mg", "count": 2, "place_Å": "3.27 -0.98 0.00", "from_the_nearest_atom_with_the_most_spin_Å": 2.05, "neighbours": "6 O at 2.03 to 2.12 Å", "spin_on_each_atom": {"HSE06": -0.003, "DD-PBE0": -0.003, "r²SCAN": -0.002, "PBEsol": -0.001}, "spin_in_its_sphere_in_HSE06": {"s": -0.002, "p": -0.001, "d": 0.001}, "isotropic_a_MHz": {"HSE06": 5.0, "DD-PBE0": 5.08, "r²SCAN": 3.32, "PBEsol": 2.4}, "axial_b_MHz": {"HSE06": -0.52, "DD-PBE0": -0.59, "r²SCAN": -0.35, "PBEsol": -0.28}, "principal_values_in_HSE06_MHz": [5.53, 5.5, 3.97], "axis_of_b_in_HSE06": "0.99 -0.14 0.00", "quadrupole_coupling_eQVzz/h_MHz": {"HSE06": -2.64, "DD-PBE0": -2.63, "r²SCAN": -3.6, "PBEsol": -3.97}, "η_in_HSE06": 0.71}, {"nucleus": "²⁵Mg", "count": 2, "place_Å": "1.05 -1.05 2.17", "from_the_nearest_atom_with_the_most_spin_Å": 2.19, "neighbours": "6 O at 2.07 to 2.19 Å", "spin_on_each_atom": {"HSE06": -0.004, "DD-PBE0": -0.004, "r²SCAN": -0.004, "PBEsol": -0.002}, "spin_in_its_sphere_in_HSE06": {"s": -0.001, "p": -0.001}, "isotropic_a_MHz": {"HSE06": 1.8, "DD-PBE0": 1.69, "r²SCAN": 1.72, "PBEsol": 1.52}, "axial_b_MHz": {"HSE06": -0.23, "DD-PBE0": -0.25, "r²SCAN": -0.14, "PBEsol": -0.12}, "principal_values_in_HSE06_MHz": [2.03, 2.01, 1.35], "axis_of_b_in_HSE06": "-0.16 0.16 0.97", "quadrupole_coupling_eQVzz/h_MHz": {"HSE06": 4.24, "DD-PBE0": 4.76, "r²SCAN": 2.93, "PBEsol": 2.22}, "η_in_HSE06": 0.02}, {"nucleus": "²⁵Mg", "count": 2, "place_Å": "5.29 -3.15 0.00", "from_the_nearest_atom_with_the_most_spin_Å": 4.49, "neighbours": "6 O at 2.07 to 2.19 Å", "spin_on_each_atom": {"HSE06": 0.001, "DD-PBE0": 0.001, "r²SCAN": 0.001, "PBEsol": 0.001}, "isotropic_a_MHz": {"HSE06": 1.01, "DD-PBE0": 0.73, "r²SCAN": 0.92, "PBEsol": 0.72}, "axial_b_MHz": {"HSE06": -0.2, "DD-PBE0": -0.18, "r²SCAN": -0.18, "PBEsol": -0.16}, "principal_values_in_HSE06_MHz": [1.21, 1.21, 0.6], "axis_of_b_in_HSE06": "0.99 -0.13 0.00", "quadrupole_coupling_eQVzz/h_MHz": {"HSE06": 3.62, "DD-PBE0": 3.5, "r²SCAN": 3.27, "PBEsol": 2.7}, "η_in_HSE06": 0.01}, {"nucleus": "²⁵Mg", "count": 2, "place_Å": "3.15 -3.15 2.11", "from_the_nearest_atom_with_the_most_spin_Å": 3.43, "neighbours": "6 O at 2.09 to 2.11 Å", "spin_on_each_atom": {"HSE06": -0.002, "DD-PBE0": -0.002, "r²SCAN": -0.002, "PBEsol": -0.001}, "isotropic_a_MHz": {"HSE06": 0.58, "DD-PBE0": 0.46, "r²SCAN": 0.71, "PBEsol": 0.7}, "axial_b_MHz": {"HSE06": -0.1, "DD-PBE0": -0.11, "r²SCAN": -0.08, "PBEsol": -0.07}, "principal_values_in_HSE06_MHz": [0.72, 0.65, 0.37], "axis_of_b_in_HSE06": "0.38 -0.38 0.84", "quadrupole_coupling_eQVzz/h_MHz": {"HSE06": 0.85, "DD-PBE0": 0.73, "r²SCAN": 0.67, "PBEsol": 0.47}}], "agreement_between_methods": {"about": "Each is against HSE06. The overlap is 1 − Σ|s − s′|/Σ(|s| + |s′|) over all atoms, and is 1 where their spins are the same. The counts and the mean are over the shells above that have a principal value of 5 MHz or more in HSE06, and the mean is of the changes' sizes, in the principal value whose axis lies nearest to that of HSE06's largest.", "DD-PBE0": {"overlap_of_the_atoms'_spins": 0.92, "shells_with_the_same_sign_of_a": "5 of 5", "same_strongest_shell": true, "mean_change_in_the_largest_principal_value_percent": 13}, "r²SCAN": {"overlap_of_the_atoms'_spins": 0.79, "shells_with_the_same_sign_of_a": "5 of 5", "same_strongest_shell": true, "mean_change_in_the_largest_principal_value_percent": 37}, "PBEsol": {"overlap_of_the_atoms'_spins": 0.67, "shells_with_the_same_sign_of_a": "5 of 5", "same_strongest_shell": true, "mean_change_in_the_largest_principal_value_percent": 51}}, "host_crystal": {"space_group": "Fm-3m", "primitive_cell_Å": ["2.1019 -2.1019 0.0000", "-2.1019 0.0000 -2.1019", "2.1019 2.1019 0.0000"], "supercell_matrix": [[1, 4, 5], [-1, -2, 3], [3, -2, -1]], "nearest_image_Å": 12.6}, "run_times": ["a rough start in PBEsol or PBEsol+U, an HSE06 relaxation, and the couplings in HSE06 and then in the three other methods, in VASP (160 atoms): 4,824 s on 16 vCPUs (AMD EPYC)."]}